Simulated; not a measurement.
{"formula": "Cs2NaIrF6", "space_group": "Fm-3m", "property": "Bader charges", "method": {"name": "r²SCAN, with Bader's analysis of the density", "program": "our DFT code", "known_error": "In our tests on over 100 crystals, our DFT code's and VASP's mean charges of an element differed by 0.01 e in the median, and by about 0.3 e at most, in perchlorates, where our DFT code's match a calculation with all the electrons."}, "notes": ["A Bader charge is not an oxidation state: in a salt it's usually smaller, and in an alloy it also counts how the atoms share the space.", "Our own script averages the atoms' charges, and gives any maximum of the density on a bond between two like atoms of a non-metal or metalloid to those atoms.", "The values leave out spin–orbit coupling.", "The remaining notes are on the crystal's structure and ground state.", "In our tests on compounds of Rh, Ir, Pd, Pt or Au with oxygen or a halogen, the gap in r²SCAN was typically 30 to 50% narrower than HSE06's, which may itself be too wide.", "With spin–orbit coupling a gap in r²SCAN is usually too narrow, so it needn't be nearer the real one than the gap without."], "values": {"mean_charges_e": {"Cs": 0.92, "Na": 0.92, "Ir": 1.69, "F": -0.74}, "mean_basin_volumes_Å3": {"Cs": 30.5, "Na": 8.4, "Ir": 13.5, "F": 14.1}}, "structure": {"cell": {"a": 8.751}, "sites": [["Cs", "8c", 0.25, 0.25, 0.25], ["Na", "4a", 0, 0, 0], ["Ir", "4b", 0.5, 0.5, 0.5], ["F", "24e", 0.268, 0, 0]], "relaxed_in": "r²SCAN", "starting_structure": "a calculated one from the Materials Project"}, "ground_state": {"method": "r²SCAN", "program": "our DFT code", "energy_above_hull_meV_per_atom": 0, "magnetic_order": "none"}, "run_times": {"this_property": ["Our DFT code, r²SCAN single point with Bader charges (10 atoms, 6×6×6 k-mesh): 6 s on 4 vCPUs (AMD EPYC)."]}}